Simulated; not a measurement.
{"formula": "Y6AgAl3", "space_group": "P2_1/m", "property": "orbital make-up of the electronic states", "method": {"name": "r²SCAN, with Löwdin's projections of the states", "program": "our DFT code", "known_error": "In our tests on 61 crystals, our DFT code and VASP agreed within 0.05 eV on a centre and 1 point on a share nine times in ten, but another choice of orbitals often changes a share by 10 to 60% of itself, and typically moves a centre by 0.1 eV, or by 0.3 for an early metal's d and 0.7 for a metal's p."}, "notes": ["Our DFT code projects the states on free atoms' orbitals, made orthogonal by Löwdin's method, and our own script averages over energy, so counts and shares are approximate.", "A shell's centre is the mean energy of the middle 80% of its filled states, over all its element's atoms, and its marks are the means around their 10% and 90% points. Its count includes its share of the bonds, so a formally empty shell has one too.", "Energies are from the Fermi level, and states are counted down to −12 eV, or −17 for Y 4d and Al 3p. A shell may have gaps between its marks, so its centre is a mean and needn't be a level. Weight in a distant band can pull a mark far out, and the centre too.", "Densities of states are of both spins, and are converged to about 5%, except beside narrow peaks and in dips. Those at the Fermi level are averaged over about 0.1 eV, so beside a steep edge they take in its tail.", "The rest of the states lies in shells that aren't named, such as most elements' outer s, or in no orbital, as between the atoms. Most metals' empty p shells aren't projected on, so their neighbours' counts and shares take in part of that weight.", "The d shell of Y is wide enough to take in part of the neighbours' states, so its weight in the filled states and at the Fermi level can be too high."], "caution": "The crystal's structure or ground state is in some doubt; see the notes after the results.", "structure": {"cell": {"a": 9.127, "b": 5.157, "c": 11.462, "beta": 109.37}, "sites": [["Y", "2e", 0.0354, 0.25, 0.4134], ["Y", "2e", 0.2509, 0.25, 0.999], ["Y", "2e", 0.3681, 0.25, 0.3438], ["Y", "2e", 0.389, 0.25, 0.63], ["Y", "2e", 0.6635, 0.25, 0.1915], ["Y", "2e", 0.8421, 0.25, 0.8323], ["Ag", "2e", 0.547, 0.25, 0.9001], ["Al", "2e", 0.1108, 0.25, 0.7161], ["Al", "2e", 0.7294, 0.25, 0.5307], ["Al", "2e", 0.9729, 0.25, 0.1248]], "relaxed_in": "r²SCAN", "starting_structure": "a calculated one from the Alexandria database"}, "values": {"filled_shells": {"Y 4d": {"electrons_per_atom": 2.1, "centre_eV": -1.55, "lower_mark_eV": -4.5, "upper_mark_eV": -0.2}, "Ag 4d": {"electrons_per_atom": 9.7, "centre_eV": -5.17, "lower_mark_eV": -5.3, "upper_mark_eV": -4.8}, "Al 3p": {"electrons_per_atom": 2.3, "centre_eV": -1.87, "lower_mark_eV": -4.1, "upper_mark_eV": -0.5}}, "states_at_the_fermi_level_per_eV_per_atom": 0.81, "mean_states_per_eV_per_atom_in_ranges_from_the_fermi_level": {"−1.5 to 0 eV": 0.75, "−0.3 to 0 eV": 0.79, "0 to 0.3 eV": 0.86, "0 to 1.5 eV": 0.84}, "shares_at_the_fermi_level_percent": {"Y 4d": 75, "Al 3p": 14, "Ag 4d": 1, "the rest": 10}, "states_at_the_fermi_level_per_eV_per_atom_of_its_element": {"Y 4d": 1.01, "Ag 4d": 0.099, "Al 3p": 0.38}}, "ground_state": {"method": "r²SCAN", "program": "our DFT code", "energy_above_hull_meV_per_atom": 64, "magnetic_order": "ferromagnetic", "kind_of_order_is_decided_in_this_method": false}, "notes_on_the_results": {"notes": ["Within 1.5 eV of the Fermi level the density of states, per eV and atom and averaged over about 0.1 eV, is highest (1.05) at the upper end of that range. Within 1.5 eV of the Fermi level it is lowest (0.66) at −0.70 eV.", "The remaining notes are on the crystal's structure and ground state.", "The magnetic order is undecided, since the lowest states are too close to rank with confidence. DFT often gives a metal weak moments that the real one lacks, so this one's may not be real."]}, "run_times": {"this_property": ["Our DFT code, r²SCAN single point with density of states, 2 runs (20 atoms, 624-point k-mesh for the density of states, spin-polarised): 4.0 min (112 k-points) and 7.7 min (385 k-points) on 16 vCPUs (Intel Xeon)."]}}